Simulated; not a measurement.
{"formula": "Na2Cr2SbS6", "space_group": "C2/m", "property": "electric field gradients and quadrupole couplings", "method": {"name": "r²SCAN", "program": "dft", "known_error": "In our tests on 74 crystals, none a known magnet or with a U, 83 quadrupole couplings lay typically 10% from the measured ones, but small ones can be far off, and in four salts with nearly degenerate d orbitals Fe's Mössbauer splittings were mostly 1.6 to 3 times too large."}, "notes": ["The gradients are for atoms at rest. Vzz is the tensor's principal value of largest size. A coupling is the size of eQVzz/h, for the isotope's tabulated quadrupole moment Q (Stone, IAEA, INDC(NDS)-0833, 2021). A site's number counts its element's sites in the structure's order.", "Spin–orbit coupling is left out, which can move the gradients at and beside Sb. In our tests it moved some heavy elements' by next to nothing, and Bi's in Bi₂Se₃ by over half.", "The gradients are those of the magnetic state, whose order, uneven filling of the orbitals or slight distortion can give a site a gradient or an asymmetry that the structure's symmetry forbids. Where it makes a site's atoms differ, the largest is given. An NQR line leaves out the hyperfine field of that order, which would split it.", "The remaining notes are on the crystal's structure and ground state.", "r²SCAN can choose the wrong magnetic order, or give one to a crystal that really has none."], "caution": "The crystal's structure or ground state is in some doubt; see the notes after the results.", "values": {"sites": {"Na": {"Vzz_1e21_V_per_m2": -0.36, "asymmetry": 0.24, "isotope": "23Na", "quadrupole_coupling_size_MHz": 0.905, "highest_NQR_line_MHz": 0.457}, "Cr": {"Vzz_1e21_V_per_m2": 0.87, "asymmetry": 0.33, "isotope": "53Cr", "quadrupole_coupling_size_MHz": 3.17, "highest_NQR_line_MHz": 1.61}, "Sb": {"Vzz_1e21_V_per_m2": -4.13, "asymmetry": 0.39, "Vzz_axis": "towards a neighbouring S", "isotope": "121Sb", "quadrupole_coupling_size_MHz": 54.3, "highest_NQR_line_MHz": 15.8}, "S1": {"Vzz_1e21_V_per_m2": 6.2, "asymmetry": 0.39, "isotope": "33S", "quadrupole_coupling_size_MHz": 10.4, "highest_NQR_line_MHz": 5.33}, "S2": {"Vzz_1e21_V_per_m2": 5.62, "asymmetry": 0.55, "isotope": "33S", "quadrupole_coupling_size_MHz": 9.43, "highest_NQR_line_MHz": 4.95}}}, "structure": {"cell": {"a": 6.246, "b": 10.944, "c": 6.932, "beta": 106.94}, "sites": [["Na", "4g", 0, 0.1617, 0], ["Cr", "4h", 0, 0.3327, 0.5], ["Sb", "2c", 0, 0, 0.5], ["S", "4i", 0.2893, 0, 0.2963], ["S", "8j", 0.2405, 0.1783, 0.7011]], "relaxed_in": "r²SCAN", "starting_structure": "a calculated one from the Alexandria database"}, "ground_state": {"method": "r²SCAN", "program": "dft", "energy_above_hull_meV_per_atom": 1, "magnetic_order": "ferromagnetic", "kind_of_order_is_decided_in_this_method": false}, "notes_on_the_results": {"notes": ["By Löwdin's projections, Sb's p orbital along the axis of Vzz holds 0.80 electrons, and the two across it 0.77 each on average. These counts move charge from anions to cations, so they compare only between sites with like neighbours, and to about 0.03 electron. In our tests an imbalance of under 0.2 electron followed the gradient poorly.", "The remaining notes are on the crystal's structure and ground state.", "The magnetic order is undecided, since the lowest states are too close to rank with confidence.", "Without a U, the gap in r²SCAN of a compound with moments on an open d shell can be several times too narrow."]}, "run_times": {"this_property": ["r²SCAN single point with electric field gradients (11 atoms, 192 k-points, spin-polarised): 11 s on 16 vCPUs (AMD EPYC).", "r²SCAN single point (11 atoms, 192 k-points, spin-polarised): 26 s on 16 vCPUs (Intel Xeon).", "Together these used 9.9 vCPU-minutes."]}}